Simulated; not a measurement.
{"formula": "BaLa2Ta2N6", "space_group": "I4/mmm", "property": "electronic permittivity and Born charges", "method": {"name": "HSE06 perturbation theory, with the ions held, on the structure from r²SCAN", "program": "dft", "known_error": "In our tests of HSE06 on 19 crystals without moments, the electronic permittivity was typically 2% from the measured one, and at worst 35% too low."}, "notes": ["HSE06, or a U, can also open a gap in a crystal that is really a metal, and an insulator's response then doesn't apply to it.", "The structure's stability wasn't tested in HSE06.", "The remaining notes are on the crystal's structure and ground state.", "The ground state's two gaps alone don't show whether spin–orbit coupling has inverted the bands."], "caution": "Some of these results are doubtful; see the notes after them.", "values": {"electronic_permittivity": null, "refractive_index": null, "principal_refractive_indices": null, "birefringence": null, "reflectance_below_the_gap": null, "electronic_polarisability_Å3_per_formula_unit": null, "electronic_permittivity_tensor": null, "born_charges_e": null}, "structure": {"cell": {"a": 4.103, "c": 21.107}, "sites": [["Ba", "2a", 0, 0, 0], ["La", "4e", 0, 0, 0.1812], ["Ta", "4e", 0, 0, 0.3895], ["N", "4e", 0, 0, 0.2997], ["N", "8g", 0, 0.5, 0.0963]], "relaxed_in": "r²SCAN", "starting_structure": "a calculated one, made by putting other elements into a structure from the Materials Project or the Crystallography Open Database and relaxing it with the learned potential PET-OMat"}, "ground_state": {"method": "r²SCAN", "program": "dft", "energy_above_hull_meV_per_atom": 25, "magnetic_order": "none"}, "notes_on_the_results": {"notes": ["The numbers that follow are only as calculated, and are too unsure to count as results. The response to a field didn't converge with the k-points of our usual mesh, and no finer one was run.", "Electronic permittivity ε∞, with the ions held: 8.41 in the plane of a and b and 6.44 along c, with a mean of 7.76. Well below the gap and above the vibrations, the mean gives a refractive index of 2.785, and the birefringence is 0.363, with the lower index for a field along c.", "Born charges in e, as means over directions: Ba +3.15 (principal values +2.30, +2.30 and +4.86), La +3.54, Ta +6.46 (principal values +2.32, +8.53 and +8.53), N1 −2.92 (principal values −3.99, −2.38 and −2.38), N2 −4.33 (principal values −7.05, −3.78 and −2.15).", "The crystal has no gap in r²SCAN, and a separate run found one of 0.49 eV in HSE06. Band gap in HSE06, with spin–orbit coupling: 0.48 eV, against 0.49 eV without it.", "Where the gap without exact exchange is narrow or closed, as it is here, HSE06's electronic permittivity can be far off.", "The remaining notes are on the crystal's structure and ground state.", "The ground state's bands, in r²SCAN, touch or overlap only slightly, and that functional can close a real gap."]}, "run_times": {"this_property": ["HSE06 single point (11 atoms, 49 k-points): 10 s on 16 vCPUs (AMD EPYC).", "HSE06 DFPT permittivity and Born charges with their ground state (11 atoms, 49 k-points): 5.9 min on 16 vCPUs (Intel Xeon).", "Together these used 98 vCPU-minutes."]}}